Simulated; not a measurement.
{"formula": "CuPdO3", "space_group": "Cmmm", "property": "magnetic moments under pressure", "method": {"name": "r²SCAN, from cells of slightly less and more volume with the shape and atoms relaxed, at 0 K", "program": "dft", "known_error": "In our tests of r²SCAN on three strongly magnetic metals, the net moment's fall with pressure was within 12% of the measured one in two of them, but three times too small in YFe₂, and in 29 crystals whose d ln m/d ln V was 1 or more, another meta-GGA found no magnetic order in half, and typically differed by a factor of two in the rest."}, "notes": ["The remaining notes are on the crystal's structure and ground state.", "Without a U, r²SCAN can turn an insulating oxide or halide with moments into a metal.", "r²SCAN can give a metal moments that are too large, or that the real one lacks, and can choose the wrong order."], "caution": "Some of these results are doubtful; see the notes after them.", "values": {"log_moment_slope_with_log_volume": 0.18, "hydrostatic_bulk_modulus_GPa": 200}, "structure": {"cell": {"a": 7.037, "b": 9.808, "c": 3.065}, "sites": [["Cu", "2a", 0, 0, 0], ["Cu", "2b", 0.5, 0, 0], ["Pd", "4f", 0.25, 0.25, 0.5], ["O", "4j", 0, 0.1405, 0.5], ["O", "8p", 0.1943, 0.3727, 0]], "relaxed_in": "r²SCAN", "starting_structure": "a calculated one from the Alexandria database"}, "ground_state": {"method": "r²SCAN", "program": "dft", "energy_above_hull_meV_per_atom": 0, "magnetic_order": "antiferromagnetic"}, "notes_on_the_results": {"notes": ["With 2% less and more volume (steps of 0.02 in ln V), and the shape and atoms relaxed, in the same magnetic order, the pressure changes by +4.19 and −3.81 GPa, which is a bulk modulus of 200 GPa. Each 1% of volume changes a by 0.43%, b by 0.22% and c by 0.35%.", "The integral of the spin density's size, which is 0.18 μB per atom, changes by −0.37% when squeezed and by +0.36% when stretched, so d ln m/d ln V is 0.18.", "In this method a strain lowers the structure's energy, so it is mechanically unstable, and these results are for it with its symmetry kept."]}, "run_times": {"this_property": ["r²SCAN relaxation in a fixed cell, 6 runs (20 atoms, 8×8×8 k-mesh, spin-polarised): from 34 s (1 step) to 74 s (4 steps) on 16 vCPUs (AMD EPYC), summing to 5.1 min."]}}